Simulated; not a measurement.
{"formula": "Pt3AgZn4", "space_group": "Pmmm", "property": "optical response and colour of a metal", "method": {"name": "r²SCAN", "program": "dft", "known_error": "In our tests on 21 metals, its reflectance near 633 nm missed the measured one by 4 percentage points in the median, but by 19 to 28 in copper, TiN and AuAl₂, and in an earlier test by 38 in VN."}, "notes": ["The spectrum is that of independent particles, without local fields or spin–orbit coupling. The free electrons' damping isn't calculated, but taken as 0.1 eV. The transitions between bands are smeared by 0.1 eV, and their lifetimes, which would smooth peaks and dips, are left out.", "A reflectance is a flat surface's at normal incidence, and the colour is that of its mirror reflection in daylight. They and ε are means over polarisations. The film is free-standing and has that mean ε, and the sunlight is AM1.5G. The sphere is far smaller than the wavelength, and a value for a range is a mean over photon energy.", "The lowest plasmon is taken as the first energy at which ε₁ rises through zero with an ε₂ under 2, or under 5 if that zero is sharp. The strongest peak of energy loss can lie far higher. Over 8 eV ε₁ often grazes zero, so the plasmon can be many eV wide, and another zero could have counted. Its energy hasn't been tested against measurement."], "structure": {"cell": {"a": 2.865, "b": 4.481, "c": 9.027}, "sites": [["Pt", "1a", 0, 0, 0], ["Pt", "2r", 0, 0.5, 0.2573], ["Ag", "1c", 0, 0, 0.5], ["Zn", "1f", 0.5, 0.5, 0], ["Zn", "1h", 0.5, 0.5, 0.5], ["Zn", "2s", 0.5, 0, 0.2405]], "relaxed_in": "r²SCAN", "starting_structure": "a calculated one from the Alexandria database"}, "values": {"unscreened_plasma_energy_of_free_electrons_eV": 7.15, "least_unscreened_plasma_energy_over_polarisations_eV": 5.95, "polarisation_of_plasmon_and_onset": "along b", "lowest_plasmon_eV": 17.37, "interband_onset_eV": null, "reflectance_percent": {"450 nm": 50, "550 nm": 60, "633 nm": 67, "650 nm": 68}, "permittivity_at_633_nm": {"ε1": -7.4, "ε2": 9.8}, "interband_ε2": {"0.5 eV": 69, "0.75 eV": 34, "1 eV": 16, "1.25 eV": 11, "1.5 eV": 10, "2 eV": 9.3, "3 eV": 8.6, "5 eV": 6.6}, "plasmonic_quality_−ε1/ε2_at_633_nm": 0.76, "colour_CIELAB": {"L*": 82, "a*": 1, "b*": 9, "C*": 9}, "sunlight_absorbed_by_an_opaque_piece_percent": 29, "daylight_through_a_10_nm_film_percent": 38, "width_of_hyperbolic_range_eV": 0.0, "absorption_of_a_small_sphere_in_water_um2_per_um3": {"400 to 700 nm": 24, "700 to 1350 nm": 4.5}, "mean_interband_ε2_from_800_to_2500_nm": 24}, "ground_state": {"method": "r²SCAN", "program": "dft", "energy_above_hull_meV_per_atom": 47, "magnetic_order": "none"}, "notes_on_the_results": {"notes": ["The free electrons' plasma energy is 7.15 eV (5.9 along a, 8.0 along b and 7.3 along c). The plasmon is given for light polarised along b, where the crystal conducts best. That polarisation's ε₁ first rises through zero at 4.14 eV, but with an ε₂ of 6.0 that is too damped to count as a plasmon. The lowest zero that is sharp, or has little loss, is the plasmon at 17.37 eV.", "For light polarised along b, the ε₂ of the transitions between bands is already over 1 at 0.3 eV, the lowest energy that is looked at, so no onset is given. A clear window, in which it stays under 1 just above the plasmon, is looked for only where the plasmon lies under 5 eV.", "At 633 nm, by axis, ε is 3.9 + 14i along a, −13 + 6.8i along b and −14 + 8.3i along c. Depending on the polarisation, it reflects 44% along a, 78% along b and 77% along c, a contrast of 34 points.", "The absorption of a small sphere of it in water has no strong, clear peak between 0.5 and 5 eV, but rises to 60 μm² per μm³ by 5 eV. The sphere's plasmon needs ε₁ near −3.5 and a small ε₂.", "From 1.60 eV to 2.60 eV, ε₁ is negative for one polarisation and positive for another, and that is the widest of several such stretches. But to count as hyperbolic it has to be larger in size than ε₂ in both, and no such range is 0.05 eV wide. Within that stretch it comes nearest at 1.92 eV, where ε is 3.9 + 14i along a, −14 + 6.8i along b and −15 + 8.3i along c."]}, "run_times": {"this_property": ["r²SCAN single point with independent-particle optics (8 atoms, 520 k-points, 260-point k-mesh for the optics, 115 bands, k·p interpolation between the k-points): 86 s on 4 vCPUs (AMD EPYC)."]}}